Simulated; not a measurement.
{"formula": "Ta2Mn3Fe", "space_group": "R-3m", "property": "magnetic ground state among collinear orders", "method": {"name": "r²SCAN", "program": "dft", "known_error": "On metals of V to Ni other than oxides and halides in our tests, it told rightly whether a magnet has a net moment or is an antiferromagnet in 82 of 96, made strong magnets' net moments 14% too large on average, and gave moments to 13 of 22 that have no magnetic order. Its competing phases and elements may have used any of our builds. Put on one zero, their energies agreed within 0.13 meV per atom in nine of ten, but about one magnetic run in fifty ended in another state."}, "notes": ["The moments are spins alone, and a site's is that within a sphere whose radius is about 0.4 of its atom's shortest bond.", "The values with spin–orbit coupling rest on a further run, with no atom moved and the spins started along c. All the others leave it out.", "r²SCAN puts the magnetic metals Cr, Fe and Co too low in energy beside many of their compounds, so one that has been made can seem unstable, most of all where that element is among its competing phases.", "Plain r²SCAN's moments in the antiferromagnetic metals that we tested were about right where the measured ones are large, but 1 to 2 μB too high where those are about 2 μB or less. Plain r²SCAN also gives moments, small or large, to many metals that have no magnetic order."], "caution": "Some of these results are doubtful; see the notes after them.", "structure": {"cell": {"a": 4.875, "c": 11.889}, "sites": [["Ta", "6c", 0, 0, 0.3749], ["Mn", "9d", 0.5, 0, 0.5], ["Fe", "3a", 0, 0, 0]], "relaxed_in": "r²SCAN", "starting_structure": "a calculated one from the Alexandria database"}, "values": {"magnetic_order": "antiferromagnetic", "kind_of_order_is_decided_in_this_method": false, "net_moment_μB_per_formula_unit": 0.0, "site_moments_μB": {"Ta": [0.21, -0.21, 0.02, -0.02], "Mn": [2.29, -2.29, 2.12, -2.12], "Fe": [2.11, -2.11]}, "with_spin_orbit": {"sizes_of_spin_moments_μB": {"Ta": {"from": 0.02, "to": 0.2}, "Mn": {"from": 2.15, "to": 2.27}, "Fe": 2.09}}, "without_it_on_the_same_k_points": {"sizes_of_spin_moments_μB": {"Ta": {"from": 0.02, "to": 0.21}, "Mn": {"from": 2.14, "to": 2.28}, "Fe": 2.1}}, "list_of_orders": [{"order": "parallel spins on Mn and Fe with Ta opposed", "energy_meV_per_magnetic_atom": 0}, {"order": "the ground state's order (spins opposed in 1/6 of the Fe–Mn pairs at 2.42 Å, 1/3 of the Mn–Mn pairs at 2.45 Å and 1/3 at 4.17 Å)", "energy_meV_per_magnetic_atom": 10.5}, {"order": "spins opposed in 1/3 of the Fe–Mn pairs at 2.42 Å, 1/3 of the Mn–Mn pairs at 2.45 Å and 2/3 at 4.17 Å", "energy_meV_per_magnetic_atom": 49}, {"order": "Fe opposed to Mn (spins opposed in all of the Fe–Mn pairs at 2.42 Å, none of the Mn–Mn pairs at 2.45 Å and none at 4.17 Å)", "energy_meV_per_magnetic_atom": 144}]}, "ground_state": {"method": "r²SCAN", "program": "dft", "energy_above_hull_meV_per_atom": 41}, "notes_on_the_results": {"notes": ["By their coarse meshes of k-points, the list's energies can be several meV off.", "Another structure of this formula, one built by analogy with a form of Nb₂Mn₃Fe, in space group P6_3/mmc, lies 17 meV per atom below the crystal.", "The magnetic order is undecided, since the lowest states are too close to rank with confidence. One of them has a net moment of 7.1 μB per formula unit, and the values are for another. Spins are opposed in 1/6 of the Fe–Mn pairs at 2.43 Å and in 1/3 of the Mn–Mn pairs at 2.44 Å. The spins form (101) layers 2.0 Å apart, two up and two down.", "This is the lowest state found from 17 collinear starts. The list's distances and energies, per Mn or Fe atom, are from rougher runs with fewer k-points, on the structure relaxed from parallel spins. With the two compared states relaxed and with the full k-points, this state lies 3.4 meV per Mn or Fe atom below parallel spins. The list leaves out further states, from +49 up.", "In its magnetic order, a distortion strains the crystal by up to 1.3% and shifts atoms by up to 0.05 Å, which is averaged out in the structure that is given."]}}